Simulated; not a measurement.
{"formula": "Na3ScPu2S6", "space_group": "C2/m", "property": "Bader charges", "method": {"name": "r²SCAN, with Bader's analysis of the density", "program": "our DFT code", "known_error": "In our tests on over 100 crystals, our DFT code's and VASP's mean charges of an element differed by 0.01 e in the median, and by about 0.3 e at most, in perchlorates, where our DFT code's match a calculation with all the electrons."}, "notes": ["A Bader charge is not an oxidation state: in a salt it's usually smaller, and in an alloy it also counts how the atoms share the space.", "Our own script averages the atoms' charges, and gives any maximum of the density on a bond between two like atoms of a non-metal or metalloid to those atoms.", "The values leave out spin–orbit coupling.", "The remaining notes are on the crystal's structure and ground state.", "A partly filled 5f shell has several states in r²SCAN, and a calculation can end in one that is up to 0.1 eV per atom above the lowest, with another gap and another ranking of the magnetic orders.", "r²SCAN puts the filled 5f levels of plutonium too high and the empty ones too low, so the real gap may be much wider than r²SCAN's.", "With spin–orbit coupling a gap in r²SCAN is usually too narrow, so it needn't be nearer the real one than the gap without.", "r²SCAN can choose the wrong magnetic order, or give one to a crystal that really has none."], "caution": "The crystal's structure or ground state is in some doubt; see the notes after the results.", "values": {"mean_charges_e": {"Na": 0.87, "Sc": 1.89, "Pu": 1.82, "S": -1.35}, "mean_basin_volumes_Å3": {"Na": 9.4, "Sc": 10.5, "Pu": 20.2, "S": 32.1}}, "structure": {"cell": {"a": 6.904, "b": 11.96, "c": 6.972, "beta": 109.33}, "sites": [["Na", "2a", 0, 0, 0], ["Na", "4g", 0, 0.3335, 0], ["Sc", "2d", 0, 0.5, 0.5], ["Pu", "4h", 0, 0.1667, 0.5], ["S", "4i", 0.2594, 0, 0.7241], ["S", "8j", 0.2339, 0.342, 0.7266]], "relaxed_in": "r²SCAN", "starting_structure": "a calculated one from the Alexandria database"}, "ground_state": {"method": "r²SCAN", "program": "our DFT code", "energy_above_hull_meV_per_atom": 12, "magnetic_order": "antiferromagnetic"}, "notes_on_the_results": {"notes": ["The remaining notes are on the crystal's structure and ground state.", "The ground state's moments on plutonium are the spins alone, without the orbital moments that spin–orbit coupling brings. The real moments on plutonium, and their order, may be quite different, or they may vanish.", "In its magnetic order, a distortion shifts atoms by up to 0.01 Å, which is averaged out in the structure that is given.", "The ground state's band edges weren't searched for again with spin–orbit coupling, so its gap with that may be too wide."]}, "run_times": {"this_property": ["Our DFT code, r²SCAN single point with Bader charges (48 atoms, 48 k-points, spin-polarised): 18 min on 16 vCPUs (Intel Xeon)."]}}